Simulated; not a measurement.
{"material": "Al0.75Sc0.25N with Si on 4.17% of the cation sites and C on 4.17% of the anion sites, stress-free", "series": ["Wurtzites with 2 Si on cation sites and 2 C on anion sites, in a cell of 48 formula units, stress-free: the host changes", "Al0.75Sc0.25N with n Si on cation sites and n C on anion sites, in a cell of 48 formula units, stress-free: the number n changes", "Al0.75Sc0.25N with 2 X on cation sites and 2 C on anion sites, in a cell of 48 formula units, stress-free: the element X changes"], "method": "Plane-wave PAW DFT in our DFT code, with static nuclei, in a neutral periodic cell of 48 formula units, Al34Sc12Si2C2N46. Structures were searched with the learned potential PET-MAD, which also proposed the steps, and relaxed on r²SCAN+rVV10's forces at the k-point (¼, ¼, ¼). Values in r²SCAN, PBEsol and LDA are each relaxed again in that functional, on its own lattice, and HSE06's are single points on the r²SCAN+rVV10 structures. Energies, gaps and charges are taken on four k-points that include Γ, after a search for lower electronic states, which also tries spin in the main method, and in the others if the gap is narrow. A gap is between the last filled and the first empty level there, a defect's included. The smooth cutoff is centred at 570 eV, or 510 eV in HSE06. The cell's size and c/a are free, and it keeps its hexagonal shape. The cations are in one fixed quasi-random arrangement. Coordinations are Hoppe's effective ones, with their weighted bond lengths. The dopants' and vacancies' sites aren't searched again in the reversed state, so it can differ in energy. Uniform reversal is a climbing elastic band on which the columns of atoms along c are held in step. The atoms are otherwise free. A barrier is its top over the starting state. That top wasn't tested for a second unstable direction, so a lower way may lie beside it. The polarisation is half the charge that a reversal moves along c, by Berry phases. Those phases, and the images' and the reversed state's energies, are at (¼, ¼, ¼). The steepest slope is the field along c at which the band's own path would run downhill throughout. Nothing is relaxed in a field, so it only estimates the intrinsic coercive field. Real films switch by nuclei and moving walls, at lower fields. The free path holds no atoms, and its barrier depends on the cell's size. It was searched with PET-MAD, on which its way between the saddles rests. The other methods have only the saddle that is highest in the main one.", "known_errors": ["The checks against measurements give mean differences, for r²SCAN+rVV10 unless another method is named. Our marks were set beforehand. A value's is in brackets, and changes between compositions or stresses have to be within 50% of their size, with 80% going the right way.", "The polarisation, against the remanent one of AlScN, AlBN, AlYN, AlGdN, GaScN and ZnMgO films: 7% off on 15 values (mark 10%); the changes are 37% off; 6 of 6 go the right way. This met our marks.", "The steepest slope of a uniform reversal's energy against its polarisation, in stress-free cells, against alloy films' coercive fields: 4.0 times as large on 9 values (mark 50%). This missed our marks. In clamped AlScN it's 6 times. Films switch by nuclei and moving walls.", "That slope's relative changes, against those of coercive fields: the changes are 39% off; 12 of 14 go the right way. This met our marks.", "Barriers have no measured values. Other dopants weren't checked, nor the effects of vacancies.", "VASP's r²SCAN+rVV10 differs by 1% on 6 barriers (of 228 meV per formula unit on average).", "In undoped crystals, on 24 barriers (of 409 meV per formula unit on average), the differences from the RPA are 3% for r²SCAN+rVV10, 4% for r²SCAN, 8% for PBEsol, 4% for LDA and 2% for HSE06.", "The free path is searched twice, the second time harder, and the lower sound one is kept. ", "Our DFT code warns that the Berry phases' mesh is coarse, but 2×2×4 k-points changed 7 polarisations by 0.2% at most.", "Another quasi-random arrangement of the dopants changed 12 uniform barriers by 4% on average, and 19 meV per formula unit at most."], "starting_state": {"r²SCAN+rVV10": {"a_A": 3.222, "c_A": 4.987, "c_over_a": 1.548, "mean_u": 0.3917, "least_and_most_buckling_of_a_column_A": [0.34, 0.65], "volume_per_cation_site_A3": 22.42, "by_element": {"Al": {"coordination": 4.0, "bond_A": 1.905, "bader_charge_e": 2.49}, "Sc": {"coordination": 4.0, "bond_A": 2.075, "bader_charge_e": 1.89}, "Si": {"coordination": 4.0, "bond_A": 1.816, "bader_charge_e": 3.06}, "N": {"coordination": 3.8, "bond_A": 1.927, "bader_charge_e": -2.33}, "C": {"coordination": 3.9, "bond_A": 1.925, "bader_charge_e": -3.02}}}, "gap_eV": {"r²SCAN+rVV10": 3.31, "HSE06": 4.15}}, "uniform_reversal": {"by the layered hexagonal structure": {"motion": "Each buckled layer flattens, and buckles the other way.", "barrier_meV_per_formula_unit": {"r²SCAN+rVV10": 149.3, "r²SCAN": 158.3, "PBEsol": 113.2, "LDA": 108.6, "HSE06": 146.7}, "polarisation_uC_per_cm2": {"r²SCAN+rVV10": 118.4, "r²SCAN": 118.8, "PBEsol": 117.0, "LDA": 117.9}, "steepest_slope_as_a_field_there_and_back_MV_per_cm": {"r²SCAN+rVV10": [17.1, 16.0], "r²SCAN": [18.1, 17.3], "PBEsol": [13.3, 12.2], "LDA": [13.0, 11.9]}, "reversed_state's_energy_meV_per_formula_unit": {"r²SCAN+rVV10": 42.6, "r²SCAN": 42.4, "PBEsol": 38.8, "LDA": 39.5}, "r²SCAN+rVV10": {"anions'_mean_travel_against_the_cations_A": 1.082, "effective_charge_of_an_anion_over_that_travel_e": -3.06, "images": {"charge_switched_uC_per_cm2": [0.0, 8.1, 18.7, 33.7, 54.9, 83.9, 123.4, 153.4, 181.6, 203.0, 218.5, 228.9, 236.7], "energy_meV_per_formula_unit": [0.0, 8.4, 31.4, 66.9, 106.0, 133.0, 142.7, 148.8, 135.9, 106.1, 74.1, 51.3, 42.6], "largest_force_left_eV_per_A": 0.04}}, "top": {"r²SCAN+rVV10": {"a_A": 3.365, "c_A": 4.363, "c_over_a": 1.297, "mean_u": 0.5305, "least_and_most_buckling_of_a_column_A": [-0.17, -0.09], "volume_per_cation_site_A3": 21.39, "by_element": {"Al": {"coordination": 4.2, "bond_A": 1.945, "bader_charge_e": 2.51}, "Sc": {"coordination": 4.7, "bond_A": 2.101, "bader_charge_e": 1.88}, "Si": {"coordination": 4.6, "bond_A": 1.881, "bader_charge_e": 3.09}, "N": {"coordination": 4.2, "bond_A": 1.971, "bader_charge_e": -2.35}, "C": {"coordination": 4.9, "bond_A": 1.977, "bader_charge_e": -3.01}}}, "gap_eV": {"r²SCAN+rVV10": 2.21, "HSE06": 3.06}}}}, "lowest_free_path_found": {"search": "PET-MAD relaxed 10 paths, towards 1 reversed state. The one that was kept, by its r²SCAN+rVV10 top, began as the route by the layered hexagonal structure, taken by single columns. It has 21 high summits in PET-MAD, of which r²SCAN+rVV10 refined 1.", "barrier_meV_per_formula_unit": {"r²SCAN+rVV10": 86.7, "r²SCAN": 83.8, "PBEsol": 82.6, "LDA": 85.0, "HSE06": 82.8}, "r²SCAN+rVV10": {"barrier_eV_per_cell": 4.16, "barrier_over_the_lowest_uniform_one": 0.58, "columns_at_the_top": {"under a fifth of the way": 10, "on their way": 1, "over four fifths of the way": 13}}, "top": {"r²SCAN+rVV10": {"a_A": 3.246, "c_A": 4.982, "c_over_a": 1.535, "mean_u": 0.5149, "least_and_most_buckling_of_a_column_A": [-0.6, 0.65], "volume_per_cation_site_A3": 22.73, "by_element": {"Al": {"coordination": 3.9, "bond_A": 1.9, "bader_charge_e": 2.49}, "Sc": {"coordination": 4.0, "bond_A": 2.081, "bader_charge_e": 1.89}, "Si": {"coordination": 3.9, "bond_A": 1.806, "bader_charge_e": 3.08}, "N": {"coordination": 3.7, "bond_A": 1.922, "bader_charge_e": -2.34}, "C": {"coordination": 4.0, "bond_A": 1.928, "bader_charge_e": -3.03}}}, "gap_eV": {"r²SCAN+rVV10": 3.07, "HSE06": 3.93}}}, "changes": {"from": "AlN with Sc on 25% of the cation sites, stress-free", "the barrier to uniform reversal by the layered hexagonal structure, in meV per formula unit": {"r²SCAN+rVV10": 31.9, "r²SCAN": 31.5, "PBEsol": 27.8, "LDA": 28.8, "HSE06": 31.4, "methods_agree_on_the_sign": "yes"}, "the barrier on the lowest free path found, in meV per formula unit": {"r²SCAN+rVV10": 11.5, "r²SCAN": 10.6, "PBEsol": 11.2, "LDA": 11.6, "HSE06": 10.5, "methods_agree_on_the_sign": "yes"}, "the polarisation that reverses by the layered hexagonal structure, in μC/cm²": {"r²SCAN+rVV10": 1.5, "r²SCAN": 1.5, "PBEsol": 1.4, "LDA": 1.3, "methods_agree_on_the_sign": "yes"}}, "r²SCAN+rVV10_structure_at_the_top_by_the_layered_hexagonal_structure": {"cell_A": [[10.094, 0.0, 0.0], [0.0, 11.656, 0.0], [0.0, 0.0, 8.725]], "fractional_positions": {"Al": "0.9967 0.0033 0.9620; 0.1551 0.2536 0.9697; 0.9961 0.1638 0.2155; 0.1631 0.4162 0.2100; 0.9956 0.0017 0.4667; 0.1568 0.2503 0.4592; 0.9962 0.1674 0.7133; 0.1530 0.4148 0.7180; 0.9984 0.5022 0.9662; 0.1577 0.9211 0.2192; 0.9958 0.4969 0.4656; 0.1615 0.7533 0.4618; 0.9951 0.6661 0.6909; 0.1580 0.9169 0.7091; 0.3272 0.1719 0.2130; 0.4999 0.4156 0.2153; 0.5038 0.2493 0.4591; 0.3301 0.4977 0.9612; 0.5070 0.7458 0.9581; 0.5034 0.9181 0.2159; 0.5065 0.7528 0.4707; 0.5075 0.9158 0.7128; 0.8361 0.2471 0.9598; 0.6732 0.1623 0.2247; 0.6724 0.9973 0.4620; 0.8348 0.2484 0.4719; 0.6715 0.1629 0.7059; 0.6703 0.5053 0.9626; 0.8379 0.7471 0.9620; 0.8421 0.9159 0.2175; 0.6727 0.4987 0.4686; 0.8360 0.7534 0.4673; 0.6779 0.6702 0.7091; 0.8376 0.9155 0.7108", "Sc": "0.1534 0.7505 0.9708; 0.3298 0.9977 0.9687; 0.5080 0.2513 0.9772; 0.3345 0.9995 0.4655; 0.3266 0.1725 0.7184; 0.5078 0.4169 0.7187; 0.3350 0.6670 0.2171; 0.3261 0.4928 0.4694; 0.3312 0.6722 0.7164; 0.6753 0.9943 0.9695; 0.8350 0.4123 0.2046; 0.6719 0.6691 0.2211", "Si": "0.9999 0.6680 0.2368; 0.8368 0.4186 0.7245", "N": "0.9980 0.0036 0.2350; 0.1573 0.2511 0.2259; 0.9993 0.1642 0.4832; 0.1481 0.4079 0.4823; 0.9975 0.0030 0.7270; 0.1476 0.2559 0.7370; 0.9953 0.1650 0.9792; 0.1626 0.4194 0.9797; 0.0094 0.5110 0.2308; 0.1514 0.7547 0.2306; 0.1537 0.9149 0.4762; 0.9919 0.5014 0.7302; 0.1491 0.7556 0.7275; 0.9864 0.6586 0.0021; 0.1516 0.9242 0.9865; 0.3330 0.0017 0.2278; 0.5021 0.2473 0.2326; 0.3290 0.1816 0.4735; 0.5118 0.4115 0.4785; 0.3316 0.9885 0.7259; 0.5137 0.2421 0.7298; 0.3201 0.1766 0.9861; 0.5023 0.4306 0.9821; 0.3309 0.4858 0.2274; 0.5027 0.7610 0.2375; 0.3335 0.6782 0.4778; 0.5140 0.9143 0.4825; 0.3185 0.4923 0.7313; 0.5167 0.7531 0.7257; 0.3426 0.6627 0.9763; 0.5020 0.9039 0.9815; 0.6716 0.9959 0.2350; 0.8355 0.2388 0.2427; 0.6671 0.1628 0.4755; 0.8347 0.4139 0.5020; 0.6736 0.9995 0.7242; 0.8319 0.2536 0.7193; 0.6824 0.1665 0.9892; 0.6587 0.4947 0.2387; 0.8516 0.7541 0.2326; 0.6713 0.6674 0.4837; 0.8350 0.9168 0.4801; 0.6879 0.5059 0.7241; 0.8384 0.7520 0.7292; 0.6713 0.6682 0.9745; 0.8495 0.9075 0.9822", "C": "0.9991 0.6637 0.4638; 0.8334 0.4133 0.9610"}}, "run_times": ["one route's r²SCAN+rVV10 relaxations and elastic bands in our DFT code, with starts and steps from PET-MAD (96 atoms): 590 s on 8 vCPUs (AMD EPYC 9755).", "a search for paths with PET-MAD, and its r²SCAN+rVV10 saddles in our DFT code, 2 runs (96 atoms): 3,048 to 6,766 s each on 16 vCPUs (AMD EPYC 9755).", "r²SCAN+rVV10 single points in our DFT code, with a search for lower electronic states and Bader charges (96 atoms): 808 s on 8 vCPUs (AMD EPYC 9755).", "the phases, bands and saddle relaxed again in r²SCAN, in our DFT code, with steps from PET-MAD (96 atoms): 584 s on 8 vCPUs (AMD EPYC 9755).", "r²SCAN single points in our DFT code, with a search for lower electronic states (96 atoms): 308 s on 8 vCPUs (AMD EPYC 9755).", "the phases, bands and saddle relaxed again in PBEsol, in our DFT code, with steps from PET-MAD (96 atoms): 527 s on 8 vCPUs (AMD EPYC 9755).", "PBEsol single points in our DFT code, with a search for lower electronic states (96 atoms): 134 s on 8 vCPUs (AMD EPYC 9755).", "the phases, bands and saddle relaxed again in LDA, in our DFT code, with steps from PET-MAD (96 atoms): 499 s on 8 vCPUs (AMD EPYC 9755).", "LDA single points in our DFT code, with a search for lower electronic states (96 atoms): 64 s on 8 vCPUs (AMD EPYC 9755).", "HSE06 single points in our DFT code, with a search for lower electronic states (96 atoms): 38 s on one H100.", "r²SCAN+rVV10 single points in our DFT code, with a search for lower electronic states and Berry phases (96 atoms): 465 s on 8 vCPUs (AMD EPYC 9755).", "r²SCAN single points in our DFT code, with a search for lower electronic states and Berry phases (96 atoms): 369 s on 8 vCPUs (AMD EPYC 9755).", "PBEsol single points in our DFT code, with a search for lower electronic states and Berry phases (96 atoms): 107 s on 8 vCPUs (AMD EPYC 9755).", "LDA single points in our DFT code, with a search for lower electronic states and Berry phases (96 atoms): 96 s on 8 vCPUs (AMD EPYC 9755)."]}